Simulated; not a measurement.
{"formula": "ZnH2P2O7", "space_group": "C2/c", "property": "electric field gradients and quadrupole couplings", "method": {"name": "r²SCAN", "program": "dft", "known_error": "In our tests on 74 crystals, 83 quadrupole couplings of various elements lay typically 10% from the measured ones, and within 25% four times in five, though small ones can be far off."}, "notes": ["The gradients are for atoms at rest. Vzz is the tensor's principal value of largest size. A coupling is the size of eQVzz/h, for the isotope's tabulated quadrupole moment Q (Stone, IAEA, INDC(NDS)-0833, 2021). A site's number counts its element's sites in the structure's order.", "Our tests had no ²H. Where water or a CH₃, NH₃ or NH₄ group turns, a measured coupling is an average, and can be far smaller.", "The remaining notes are on the crystal's structure and ground state.", "The gap in r²SCAN is typically 20 to 30% too narrow, by our tests."], "caution": "Some of these results are doubtful; see the notes after them.", "structure": {"cell": {"a": 6.929, "b": 7.752, "c": 9.23, "beta": 100.94}, "sites": [["Zn", "4a", 0, 0, 0], ["H", "8f", 0.1946, 0.2951, 0.1355], ["P", "8f", 0.1728, 0.3734, 0.6862], ["O", "4e", 0, 0.5321, 0.25], ["O", "8f", 0.0973, 0.2152, 0.6047], ["O", "8f", 0.1716, 0.1745, 0.1702], ["O", "8f", 0.2415, 0.0134, 0.8952]], "relaxed_in": "r²SCAN", "starting_structure": "a guess, made by putting other elements into another crystal's structure, and relaxing or resizing it with learned potentials"}, "values": {"sites": {"Zn": {"Vzz_1e21_V_per_m2": 6.28, "asymmetry": 0.49, "Vzz_axis": "at 90° to its shortest bond (to O)", "isotope": "67Zn", "quadrupole_coupling_size_MHz": 18.5, "highest_NQR_line_MHz": 5.33}, "H": {"Vzz_1e21_V_per_m2": 2.43, "asymmetry": 0.13, "isotope": "2H", "quadrupole_coupling_size_MHz": 0.168, "highest_NQR_line_MHz": 0.132}, "P": {"Vzz_1e21_V_per_m2": -5.29, "asymmetry": 0.88}, "O1": {"Vzz_1e21_V_per_m2": 12.9, "asymmetry": 0.53, "isotope": "17O", "quadrupole_coupling_size_MHz": 7.99, "highest_NQR_line_MHz": 2.29}, "O2": {"Vzz_1e21_V_per_m2": 10.5, "asymmetry": 0.05, "isotope": "17O", "quadrupole_coupling_size_MHz": 6.48, "highest_NQR_line_MHz": 1.94}, "O3": {"Vzz_1e21_V_per_m2": -11.7, "asymmetry": 0.85, "isotope": "17O", "quadrupole_coupling_size_MHz": 7.24, "highest_NQR_line_MHz": 1.96}, "O4": {"Vzz_1e21_V_per_m2": 8.75, "asymmetry": 0.59, "isotope": "17O", "quadrupole_coupling_size_MHz": 5.41, "highest_NQR_line_MHz": 1.53}}}, "ground_state": {"method": "r²SCAN", "program": "dft", "energy_above_hull_meV_per_atom": 0, "magnetic_order": "none"}, "notes_on_the_results": {"notes": ["Where the asymmetry is near 1, Vzz's sign and axis say little."]}, "run_times": {"this_property": ["r²SCAN single point with electric field gradients (24 atoms, 144 k-points): 9 s on 16 vCPUs (AMD EPYC)."]}}